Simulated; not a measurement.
{"material": "amorphous SiO₂/largely crystalline HfO₂ with an oxide layer of 50% Dy and 50% Pa", "family": "dipole layers between amorphous silica and largely crystalline hafnia", "design": {"dopant": "Dy", "codopant": "Pa", "share": 50}, "added_cations_1e14_per_cm2": {"Dy": 3.63, "Pa": 3.63}, "method": "Learned potentials made this structure. NEP89 quenched the two films, and PET-MAD relaxed them, and then, with every mass set to 25 u, melted the middle of the stack at 5000 K, held it at 3200 K for 4.5 ps, cooled it to 1400 K in 9 ps and then to 100 K, and relaxed it. r²SCAN in our DFT code at 500 eV (PAW, Γ point, dipole correction) then relaxed it for up to 12 steps, towards 0.12 eV/Å. Atoms tagged 0 stayed where the potentials put them, and those tagged 2 moved as one body. The undoped stacks' and crystalline oxides' values were calculated beforehand in our DFT code, with the same PAW files. A threshold shift is the vacuum step of a blank, which is the same stack with a layer of HfO₂, less this stack's. The learned potential is poor for open 4f shells, so it melted Y in place of Dy, and only the DFT relaxation tells the two apart. There Dy is trivalent, with its 4f electrons held in the core, so their levels are left out of the gap.", "check_against_measurements": "This method missed its check: for six elements, differences between mean shifts were 0.32 V off, where 0.25 was allowed and predicting no change gives 0.44. That supports a large change's direction, and not its size. The other quantities are unchecked. Measured with Dy alone, in other stacks: about −0.25 V from a 1 nm cap, of which an unknown share reached the interface (Van Elshocht et al., Journal of Vacuum Science and Technology B 27, 209, 2009). No measured shift was compared for Pa.", "limits": "There is no silicon channel, gate metal or fixed charge, and the layer was put at the interface by hand. The potentials have no explicit long-range electrostatics. PET-MAD's energies favour large dipoles more than r²SCAN's do, so it probably exaggerates differences between layers. The slab's free faces can set its gap. The melt's height is fixed by an assumed volume for each oxide, which the added thickness mostly repeats.", "note": "This is one small glass. Its step scatters from glass to glass by 0.6 to 1.2 V, depending on the layer, so only the mean of many is a prediction. A state's shares are as our DFT code divides it among the atoms, and another division would give other shares.", "caution": "Some of these results are doubtful; see the notes after them.", "zero_of_the_shifts": "The blank only adds HfO₂ to HfO₂, which should shift nothing, yet its vacuum step lies 0.26 ± 0.05 V from that of the stack with no layer, for an unknown cause. So the zero of these shifts is unsure by about that much, and those from the blank were mostly more negative than the measured ones. This layer's mean shift is negative from the blank and positive from the stack with no layer, so the calculation doesn't show which way it moves a threshold.", "threshold_shift_of_all_cells_V": {"mean": -0.192, "standard_error": 0.068, "cells": 128, "mean_from_the_stack_with_no_layer": 0.073}, "r2SCAN": {"vacuum_step_hafnia_less_silica_eV": -2.231, "slab_gap_eV": 2.659, "highest_filled_state_shares": {"O": 0.95, "Si": 0.03, "Hf": 0.0, "Pa": 0.01, "Dy": 0.01}, "lowest_empty_state_shares": {"O": 0.12, "Si": 0.0, "Hf": 0.02, "Pa": 0.85, "Dy": 0.0}, "threshold_shift_V": 0.605, "largest_force_left_eV_per_angstrom": 0.111, "dopants": {"Dy": {"effective_coordination_number": 5.11, "oxygen_bond_angstrom": 2.251, "share_of_its_oxygens_on_Si": 0.33, "share_of_its_oxygens_on_Hf": 0.52}, "Pa": {"effective_coordination_number": 5.31, "oxygen_bond_angstrom": 2.178, "share_of_its_oxygens_on_Si": 0.21, "share_of_its_oxygens_on_Hf": 0.58}}, "Si_O_Si_bridges": 43, "oxygens_on_one_Si": 10, "O_O_bonds": 0}, "structure_from_the_learned_potentials": {"cell_angstrom": [10.5, 10.5, 30.0], "elements": "O O O Si O Si Si Si O O O O O O Si O Si Si O O O O O O Si O Si O O Si Si Si O Si O O O Si Si O O O O O O O O Si O O O Si O Si O O O O O O Si O Si O Si O Si O Si O Si O O O O O O O Hf O O O O O O Hf Hf Hf O Hf O Hf O O Hf O O O O O O O O O O Hf O O Hf O O O O Hf O Hf Hf O O O O Hf O Hf O O Hf O O O Hf Hf O O Hf Hf Hf Hf O Hf Hf O O Hf Pa Dy Dy O Pa O O Pa O O O O O Pa O O O O Dy Dy O O O O", "tags": "101000111111111001111000110001010101111100111011101011100000001001110000112112112122122211111222121211211222112211112222212112211111212222212221111111111111111111111111", "positions_angstrom": [[3.008, 7.931, 20.619], [4.009, 0.845, 5.99], [1.521, 2.24, 12.381], [4.506, 9.771, 6.105], [3.148, 3.468, 6.458], [2.521, 4.906, 7.054], [3.391, 4.917, 10.012], [9.209, 2.919, 9.509], [4.212, 9.644, 12.506], [2.229, 5.726, 10.829], [5.018, 10.448, 16.233], [7.628, 0.78, 15.022], [3.772, 7.797, 10.565], [8.842, 10.249, 12.887], [5.054, 3.697, 13.496], [4.399, 2.02, 8.35], [7.486, 9.611, 6.297], [3.696, 1.894, 9.886], [3.514, 3.879, 13.096], [2.357, 1.004, 10.188], [6.438, 0.41, 12.558], [7.993, 0.663, 6.155], [10.472, 0.589, 6.54], [8.596, 8.468, 5.882], [5.284, 10.438, 11.538], [10.038, 7.955, 12.819], [9.773, 7.464, 6.438], [3.448, 8.718, 5.394], [9.188, 4.302, 8.568], [2.009, 3.312, 13.48], [3.411, 1.947, 7.053], [9.813, 9.32, 12.005], [0.634, 7.739, 5.549], [1.055, 1.355, 11.115], [2.069, 1.305, 7.711], [2.129, 2.518, 14.894], [2.275, 7.789, 12.622], [7.758, 0.804, 13.378], [2.32, 7.345, 11.061], [8.058, 3.178, 10.598], [2.666, 6.396, 6.346], [0.243, 10.16, 8.936], [9.273, 8.821, 10.506], [3.204, 3.367, 10.287], [8.243, 2.348, 13.089], [9.349, 5.873, 6.366], [5.785, 9.734, 10.136], [3.386, 8.632, 13.518], [1.178, 7.96, 10.121], [8.902, 1.745, 8.434], [4.737, 1.357, 10.972], [9.834, 4.478, 7.079], [4.837, 5.415, 10.516], [7.72, 3.578, 12.134], [0.032, 2.363, 10.289], [1.863, 9.152, 7.234], [10.144, 7.732, 8.015], [6.03, 9.548, 5.524], [9.42, 3.087, 6.274], [0.948, 4.583, 7.228], [9.185, 1.55, 6.834], [3.348, 5.159, 8.411], [5.203, 6.999, 10.526], [7.209, 9.273, 7.86], [2.166, 7.961, 6.12], [6.094, 3.624, 12.283], [10.413, 8.626, 9.37], [8.31, 5.015, 12.576], [1.078, 0.036, 7.596], [4.611, 9.432, 7.703], [5.838, 8.989, 8.658], [5.655, 7.423, 9.046], [5.161, 2.379, 14.45], [0.58, 6.037, 18.879], [1.648, 4.311, 24.554], [2.587, 4.788, 16.524], [3.646, 7.681, 17.312], [4.087, 0.802, 24.603], [1.749, 2.907, 16.77], [0.702, 4.333, 20.904], [1.684, 2.565, 22.597], [8.388, 5.975, 15.152], [1.647, 0.811, 24.55], [6.9, 7.806, 24.554], [8.522, 5.71, 18.231], [5.525, 4.306, 23.08], [0.277, 4.308, 23.078], [8.193, 6.054, 24.178], [7.493, 3.261, 16.289], [7.404, 2.419, 20.383], [0.622, 1.042, 16.699], [1.757, 6.248, 20.49], [8.445, 4.366, 20.516], [4.09, 4.304, 24.604], [5.525, 0.804, 23.081], [9.338, 0.807, 24.606], [0.496, 0.778, 20.936], [1.686, 9.556, 22.596], [8.294, 7.838, 20.245], [9.341, 4.306, 24.604], [6.134, 9.115, 18.73], [5.949, 6.184, 18.979], [9.656, 2.559, 22.788], [3.498, 3.025, 19.901], [5.494, 4.963, 14.45], [8.191, 9.554, 24.179], [9.661, 9.559, 22.79], [4.408, 2.554, 22.79], [7.107, 9.503, 20.479], [5.876, 4.362, 20.908], [6.935, 6.057, 22.595], [9.659, 6.057, 22.785], [1.01, 2.953, 18.765], [4.818, 4.394, 19.172], [5.762, 7.799, 20.987], [9.935, 4.312, 18.996], [8.19, 2.556, 24.181], [4.41, 9.553, 22.788], [6.936, 9.551, 22.597], [6.9, 4.308, 24.551], [1.649, 7.805, 24.548], [4.329, 1.136, 19.469], [1.686, 6.053, 22.592], [7.358, 5.296, 16.653], [6.08, 6.853, 16.268], [4.41, 6.054, 22.788], [0.274, 0.81, 23.08], [1.052, 9.307, 18.55], [8.218, 0.624, 20.406], [5.903, 2.503, 18.938], [1.82, 9.603, 20.385], [1.644, 2.406, 20.564], [9.341, 7.804, 24.6], [5.73, 0.742, 20.897], [0.277, 7.805, 23.076], [5.528, 7.804, 23.081], [2.941, 6.053, 24.176], [2.94, 2.556, 24.179], [4.09, 7.803, 24.604], [7.264, 6.073, 20.482], [2.941, 9.553, 24.178], [6.933, 2.555, 22.598], [6.897, 0.805, 24.551], [4.494, 7.807, 19.236], [4.036, 6.109, 15.921], [6.668, 6.77, 13.653], [9.89, 7.885, 18.702], [5.267, 4.415, 17.142], [9.138, 1.737, 16.794], [0.505, 10.422, 11.656], [4.388, 7.442, 14.135], [6.887, 9.201, 16.432], [10.221, 3.612, 16.767], [2.938, 0.803, 20.824], [8.758, 2.601, 18.778], [0.507, 7.869, 20.887], [8.788, 8.936, 17.149], [5.687, 1.961, 16.388], [6.208, 7.313, 11.701], [1.063, 4.591, 13.655], [3.419, 5.803, 19.42], [7.112, 8.677, 14.55], [9.987, 5.967, 13.595], [2.595, 9.963, 16.844], [2.654, 9.25, 14.814], [3.407, 1.708, 17.496], [7.274, 0.822, 17.45], [3.603, 9.789, 18.959]]}, "structure_after_r2SCAN": {"cell_angstrom": [10.5, 10.5, 30.0], "elements": "O O O Si O Si Si Si O O O O O O Si O Si Si O O O O O O Si O Si O O Si Si Si O Si O O O Si Si O O O O O O O O Si O O O Si O Si O O O O O O Si O Si O Si O Si O Si O Si O O O O O O O Hf O O O O O O Hf Hf Hf O Hf O Hf O O Hf O O O O O O O O O O Hf O O Hf O O O O Hf O Hf Hf O O O O Hf O Hf O O Hf O O O Hf Hf O O Hf Hf Hf Hf O Hf Hf O O Hf Pa Dy Dy O Pa O O Pa O O O O O Pa O O O O Dy Dy O O O O", "tags": "101000111111111001111000110001010101111100111011101011100000001001110000112112112122122211111222121211211222112211112222212112211111212222212221111111111111111111111111", "positions_angstrom": [[3.33, 7.981, 20.502], [4.009, 0.845, 5.99], [1.525, 2.168, 12.366], [4.506, 9.771, 6.105], [3.148, 3.468, 6.458], [2.521, 4.906, 7.054], [3.353, 4.917, 10.008], [9.222, 2.92, 9.489], [4.228, 9.677, 12.449], [2.19, 5.733, 10.823], [5.264, 10.51, 16.235], [7.658, 0.839, 14.936], [3.732, 7.807, 10.511], [8.907, 10.333, 12.84], [5.049, 3.737, 13.403], [4.399, 2.02, 8.35], [7.486, 9.611, 6.297], [3.69, 1.906, 9.868], [3.519, 3.865, 12.968], [2.376, 0.98, 10.165], [6.466, 0.424, 12.498], [7.993, 0.663, 6.155], [10.472, 0.589, 6.54], [8.596, 8.468, 5.882], [5.29, 10.477, 11.492], [10.032, 7.983, 12.808], [9.773, 7.464, 6.438], [3.448, 8.718, 5.394], [9.188, 4.302, 8.568], [2.039, 3.281, 13.394], [3.411, 1.947, 7.053], [9.823, 9.337, 11.969], [0.634, 7.739, 5.549], [1.064, 1.328, 11.07], [2.069, 1.305, 7.711], [2.247, 2.53, 14.816], [2.313, 7.792, 12.619], [7.781, 0.852, 13.29], [2.297, 7.354, 11.046], [8.049, 3.196, 10.549], [2.666, 6.396, 6.346], [0.243, 10.16, 8.936], [9.236, 8.839, 10.492], [3.145, 3.365, 10.261], [8.237, 2.404, 13.02], [9.349, 5.873, 6.366], [5.782, 9.764, 10.108], [3.44, 8.665, 13.467], [1.125, 7.961, 10.15], [8.902, 1.745, 8.434], [4.74, 1.407, 10.969], [9.834, 4.478, 7.079], [4.789, 5.424, 10.535], [7.707, 3.62, 12.061], [0.037, 2.362, 10.284], [1.863, 9.152, 7.234], [10.144, 7.732, 8.015], [6.03, 9.548, 5.524], [9.42, 3.087, 6.274], [0.948, 4.583, 7.228], [9.185, 1.55, 6.834], [3.348, 5.159, 8.411], [5.16, 7.004, 10.506], [7.209, 9.273, 7.86], [2.166, 7.961, 6.12], [6.09, 3.658, 12.197], [10.385, 8.632, 9.362], [8.285, 5.064, 12.511], [1.078, 0.036, 7.596], [4.611, 9.432, 7.703], [5.838, 8.989, 8.658], [5.655, 7.423, 9.046], [5.237, 2.473, 14.418], [0.894, 6.092, 18.737], [1.984, 4.377, 24.409], [2.804, 4.845, 16.426], [3.936, 7.8, 17.208], [4.422, 0.868, 24.458], [2.035, 2.97, 16.692], [1.019, 4.405, 20.773], [2.019, 2.63, 22.452], [8.563, 5.961, 15.097], [1.982, 0.877, 24.405], [7.235, 7.871, 24.409], [8.821, 5.784, 18.172], [5.86, 4.371, 22.935], [0.612, 4.373, 22.933], [8.528, 6.12, 24.033], [7.753, 3.323, 16.214], [7.715, 2.457, 20.25], [0.84, 1.122, 16.673], [2.07, 6.311, 20.344], [8.76, 4.407, 20.417], [4.425, 4.37, 24.459], [5.86, 0.869, 22.936], [9.673, 0.873, 24.461], [0.83, 0.833, 20.789], [2.021, 9.621, 22.451], [8.625, 7.897, 20.126], [9.676, 4.372, 24.459], [6.444, 9.148, 18.61], [6.288, 6.209, 18.806], [9.991, 2.624, 22.643], [3.81, 3.089, 19.783], [5.468, 5.052, 14.302], [8.526, 9.62, 24.034], [9.996, 9.625, 22.645], [4.743, 2.62, 22.646], [7.444, 9.549, 20.338], [6.184, 4.434, 20.769], [7.27, 6.122, 22.45], [9.994, 6.122, 22.64], [1.317, 3.029, 18.668], [5.119, 4.439, 19.05], [6.091, 7.845, 20.84], [10.244, 4.372, 18.896], [8.525, 2.622, 24.036], [4.745, 9.619, 22.643], [7.271, 9.616, 22.452], [7.235, 4.374, 24.406], [1.984, 7.87, 24.403], [4.64, 1.189, 19.356], [2.021, 6.118, 22.447], [7.587, 5.357, 16.641], [6.318, 6.902, 16.154], [4.745, 6.119, 22.643], [0.609, 0.875, 22.936], [1.374, 9.339, 18.422], [8.543, 0.671, 20.285], [6.205, 2.572, 18.79], [2.146, 9.659, 20.255], [1.968, 2.466, 20.438], [9.676, 7.87, 24.456], [6.063, 0.818, 20.754], [0.612, 7.871, 22.931], [5.863, 7.869, 22.936], [3.276, 6.119, 24.031], [3.275, 2.621, 24.034], [4.425, 7.869, 24.46], [7.599, 6.12, 20.327], [3.276, 9.618, 24.033], [7.268, 2.62, 22.453], [7.232, 0.87, 24.406], [4.806, 7.868, 19.121], [4.266, 6.178, 15.868], [6.784, 6.784, 13.553], [10.198, 7.938, 18.557], [5.507, 4.459, 16.999], [9.404, 1.833, 16.68], [0.543, 10.384, 11.61], [4.468, 7.514, 14.109], [7.11, 9.227, 16.303], [10.488, 3.675, 16.705], [3.27, 0.871, 20.712], [9.056, 2.66, 18.663], [0.833, 7.932, 20.742], [9.003, 8.931, 17.025], [5.947, 2.025, 16.296], [6.16, 7.355, 11.674], [1.05, 4.522, 13.569], [3.744, 5.874, 19.277], [7.268, 8.695, 14.424], [10.036, 5.952, 13.461], [2.897, 10.026, 16.766], [2.757, 9.332, 14.76], [3.701, 1.792, 17.384], [7.559, 0.88, 17.327], [3.92, 9.846, 18.88]]}, "notes_on_the_results": {"known_limit": "Where our DFT code holds a lanthanide's 4f shell in the core, it uses pslibrary's PAW files with an added f projector. That projector was set by agreement with VASP, so a repeat in VASP isn't wholly independent. "}, "run_times": ["melt and quench of 2 cells with the learned potential PET-MAD, 64 runs (168 atoms): 2,068 to 5,717 s each on 4 vCPUs (AMD EPYC, Intel Xeon).", "r²SCAN relaxation in our DFT code, 128 runs (168 atoms): 324 to 1,745 s each on 16 vCPUs (AMD EPYC, Intel Xeon).", "HSE06 single point in our DFT code, 4 runs (168 atoms): 558 to 1,203 s each on 16 vCPUs (AMD EPYC, Intel Xeon)."]}